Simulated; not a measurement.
{"formula": "KEuBr3", "space_group": "R-3", "property": "effective masses", "method": {"name": "r²SCAN+rVV10 without spin–orbit coupling or phonons, as the bare bands' conductivity masses, averaged over each edge's carriers at 300 K", "program": "The DFT code and BoltzTraP2 26.3.1", "known_error": "We have no test on magnets or on bands as narrow as its holes', whose masses depend strongly on the functional, and whose real carriers often hop as small polarons."}, "notes": ["A carrier's mass is the harmonic mean over directions.", "The distance to the next band is the least at one k-point, among the states within 0.1 eV of the edge.", "A density-of-states mass is that of one band with both spins which would hold as many carriers.", "Spin–orbit coupling on its heavy atoms can change the masses markedly.", "Spin–orbit coupling splits a degenerate valence top, and can make the holes' density-of-states mass lighter.", "The moments are held in their order, which a real crystal may have lost at 300 K. Another order, even of nearly the same energy, can halve or double a heavy mass.", "Values are capped at 50 mₑ. A heavier mass is only rough, and the interpolation's noise can make it far too light.", "r²SCAN+rVV10 puts europium's filled 4f states too high, so the holes here may be theirs where a real crystal's aren't.", "The remaining notes are on the crystal's structure and ground state.", "r²SCAN can make the volume of a compound of divalent Eu 5% too small.", "r²SCAN puts europium's filled 4f states too high, so the real gap may be much wider than r²SCAN's.", "r²SCAN+rVV10 can choose the wrong magnetic order, or give one to a crystal that really has none."], "caution": "Some of these results are doubtful; see the notes after them.", "values": {"electron_mass_mₑ": 0.38, "electron_masses_by_direction_mₑ": {"in the ab plane": 0.37, "along c": 0.4}, "electron_density_of_states_mass_mₑ": 0.24, "effective_density_of_conduction_states_at_300_K_per_cm3": 2.9e+18, "conduction_bottom_at": "Γ", "distance_to_the_next_conduction_band_of_its_spin_eV": 0.79, "distance_to_the_conduction_bottom_of_the_other_spin_eV": 0.16, "hole_mass_mₑ": "over 50", "hole_masses_by_direction_mₑ": {"in the ab plane": "over 50", "along c": "over 50"}, "hole_density_of_states_mass_mₑ": 32, "effective_density_of_valence_states_at_300_K_per_cm3": 4.6e+21, "valence_top_at": "Γ", "distance_to_the_next_valence_band_of_its_spin_eV": 0.0, "distance_to_the_valence_top_of_the_other_spin_eV": "over 3"}, "structure": {"cell": {"a": 7.841, "c": 21.135}, "sites": [["K", "6c", 0, 0, 0.1408], ["Eu", "6c", 0, 0, 0.3435], ["Br", "18f", 0.0195, 0.3853, 0.9185]], "relaxed_in": "r²SCAN+rVV10", "starting_structure": "a calculated one from the Open Quantum Materials Database"}, "ground_state": {"method": "r²SCAN+rVV10", "program": "dft", "energy_above_hull_meV_per_atom": 53, "magnetic_order": "ferromagnetic", "kind_of_order_is_decided_in_this_method": false}, "notes_on_the_results": {"notes": ["Holes, whose edge lies at Γ: 120 mₑ in the ab plane and 1200 along c, with a harmonic mean of 170. Their density-of-states mass, that of one band with both spins which would hold as many carriers as all their valleys do, is 32.3 mₑ. Two bands of one spin meet at the edge, to within 5 meV. The other spin's edge lies about 3.88 eV lower.", "The gap of these bands, 1.25 eV, is well under HSE06's, 3.30, so their edges may be other states than the real ones, or have other shapes.", "The remaining notes are on the crystal's structure and ground state.", "Another structure of this formula, one built by analogy with a form of KCaBr₃, in space group Cmcm, lies 28 meV per atom below the crystal.", "The magnetic order is undecided, since the lowest states are too close to rank with confidence.", "The gap depends on the order: in r²SCAN+rVV10 and on the same k-points, another state, with opposed spins and no net moment, has a gap that is 0.08 eV wider."]}, "run_times": {"this_property": ["r²SCAN+rVV10 single point with band energies, 5 runs (10 atoms, 256 k-points, spin-polarised): from 12 s (bands at 60 k-points) to 67 s (bands at 47 k-points) on 16 vCPUs, summing to 3.0 min.", "BoltzTraP2, band interpolation and Boltzmann transport (10 atoms, 16 bands, 113 irreducible k-points): 8 s on 4 vCPUs (AMD EPYC).", "Together these used 49 vCPU-minutes."]}}